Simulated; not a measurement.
{"formula": "AgSnGe2Se4", "space_group": "Fmm2", "property": "orbital make-up of the electronic states", "method": {"name": "r²SCAN, with Löwdin's projections of the states", "program": "our DFT code", "known_error": "In our tests on 61 crystals, our DFT code and VASP agreed within 0.05 eV on a centre and 1 point on a share nine times in ten, but another choice of orbitals often changes a share by 10 to 60% of itself, and typically moves a centre by 0.1 eV, or by 0.3 for an early metal's d and 0.7 for a metal's p."}, "notes": ["Our DFT code projects the states on free atoms' orbitals, made orthogonal by Löwdin's method, and our own script averages over energy, so counts and shares are approximate.", "A shell's centre is the mean energy of the middle 80% of its filled states, over all its element's atoms, and its marks are the means around their 10% and 90% points. Its count includes its share of the bonds, so a formally empty shell has one too.", "Energies are from the Fermi level, and states are counted down to −12 eV, or −17 for Sn 5s, Sn 5p, Ge 4s, Ge 4p and Se 4p. A shell may have gaps between its marks, so its centre is a mean and needn't be a level. Weight in a distant band can pull a mark far out, and the centre too.", "Densities of states are of both spins, and are converged to about 5%, except beside narrow peaks and in dips. Those at the Fermi level are averaged over about 0.1 eV, so beside a steep edge they take in its tail.", "The rest of the states lies in shells that aren't named, such as most elements' outer s, or in no orbital, as between the atoms. Most metals' empty p shells aren't projected on, so their neighbours' counts and shares take in part of that weight.", "These states are calculated without spin–orbit coupling, which would split Se 4p and Sn 5p."], "structure": {"cell": {"a": 7.91, "b": 11.386, "c": 8.221}, "sites": [["Ag", "4a", 0, 0, 0], ["Sn", "4a", 0, 0, 0.4972], ["Ge", "8b", 0.25, 0.25, 0.2574], ["Se", "8c", 0, 0.2499, 0.9655], ["Se", "8d", 0.2485, 0, 0.7389]], "relaxed_in": "r²SCAN", "starting_structure": "a calculated one from the Alexandria database"}, "values": {"filled_shells": {"Ag 4d": {"electrons_per_atom": 9.8, "centre_eV": -3.83, "lower_mark_eV": -4.8, "upper_mark_eV": -2.4}, "Sn 5s": {"electrons_per_atom": 1.7, "centre_eV": -6.53, "lower_mark_eV": -10.7, "upper_mark_eV": -1.1}, "Sn 5p": {"electrons_per_atom": 1.9, "centre_eV": null, "lower_mark_eV": null, "upper_mark_eV": -1.4}, "Ge 4s": {"electrons_per_atom": 1.9, "centre_eV": -7.25, "lower_mark_eV": -10.9, "upper_mark_eV": -1.3}, "Ge 4p": {"electrons_per_atom": 2.0, "centre_eV": null, "lower_mark_eV": null, "upper_mark_eV": -1.3}, "Se 4p": {"electrons_per_atom": 4.5, "centre_eV": -3.3, "lower_mark_eV": -6.7, "upper_mark_eV": -1.0}}, "states_at_the_fermi_level_per_eV_per_atom": 0.31, "mean_states_per_eV_per_atom_in_ranges_from_the_fermi_level": {"−1.5 to 0 eV": 0.43, "−0.3 to 0 eV": 0.28, "0 to 0.3 eV": 0.29, "0 to 1.5 eV": 0.15}, "shares_at_the_fermi_level_percent": {"Se 4p": 57, "Sn 5s": 13, "Ag 4d": 8, "Ge 4p": 7, "Sn 5p": 5, "Ge 4s": 5, "the rest": 4}, "states_at_the_fermi_level_per_eV_per_atom_of_its_element": {"Ag 4d": 0.21, "Sn 5s": 0.33, "Sn 5p": 0.14, "Ge 4s": 0.06, "Ge 4p": 0.084, "Se 4p": 0.36}}, "ground_state": {"method": "r²SCAN", "program": "our DFT code", "energy_above_hull_meV_per_atom": 73, "magnetic_order": "none"}, "notes_on_the_results": {"notes": ["Part of Sn 5p lies far down, among the s bands, which pull its lower mark down to −13.7 eV, and can pull its centre too, which comes out at −5.21 eV, so neither is given as a value.", "Part of Ge 4p lies far down, among the s bands, which pull its lower mark down to −12.6 eV, and can pull its centre too, which comes out at −4.33 eV, so neither is given as a value.", "Within 1.5 eV of the Fermi level the density of states, per eV and atom and averaged over about 0.1 eV, is highest (0.55) at the lower end of that range. Within 1.5 eV of the Fermi level it is lowest (0.023) at +0.85 eV."]}, "run_times": {"this_property": ["Our DFT code, r²SCAN single point with density of states (8 atoms, 7×7×7 k-mesh, 13×13×13 k-mesh for the density of states): 44 s on 16 vCPUs (AMD EPYC)."]}}